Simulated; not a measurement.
{"formula": "NaPb2BiSe4", "space_group": "P2/m", "property": "refractive index and optical absorption", "method": {"name": "r²SCAN+rVV10 by independent particles, moved to HSE06's gap, without excitons, local fields, phonons or spin–orbit coupling", "program": "dft", "known_error": "In our test on PbTe, whose gap spin–orbit coupling nearly closes, this method falsely made it a solar cell of 28% efficiency."}, "notes": ["If p, d or f levels of Pb and Bi form a band edge, spin–orbit coupling mixes them, which can shrink the spread between polarisations.", "The onsets share the error of HSE06's gap. In our tests on 56 compounds of Tl, Pb or Bi, HSE06 without spin–orbit coupling missed the measured gap by 0.5 eV on average, and was usually too wide.", "The remaining notes are on the crystal's structure and ground state.", "Without spin–orbit coupling, the gap in r²SCAN+rVV10 of a compound of Pb, Bi or Po can be far wider than the real one, as it is in PbTe and Bi₂Te₃.", "With spin–orbit coupling a gap in r²SCAN+rVV10 is usually too narrow, so it needn't be nearer the real one than the gap without."], "caution": "Some of these results are doubtful; see the notes after them.", "values": {"refractive_index_at_long_wavelengths": 4.13, "electronic_permittivity": 17.0, "refractive_index_at_589_nm": 5.48, "refractive_index_at_589_nm_by_polarisation": {"at 49° from c": 4.98, "along b": 5.08, "at 30° from a": 6.32}, "birefringence_at_long_wavelengths": 0.227, "birefringence_at_589_nm": 1.343, "abbe_number": null, "onset_of_direct_absorption_at_1_per_μm_eV": 0.96, "onset_above_band_gap_eV": 0.5, "onset_of_direct_absorption_at_10_per_μm_eV": 1.48, "direct_absorption_at_589_nm_per_μm": 46, "efficiency_of_an_ideal_solar_cell_0.5_μm_thick_by_direct_absorption_percent": 10.2}, "structure": {"cell": {"a": 7.347, "b": 4.265, "c": 7.373, "beta": 108.75}, "sites": [["Na", "1a", 0, 0, 0], ["Pb", "1e", 0.5, 0.5, 0], ["Pb", "1g", 0.5, 0, 0.5], ["Bi", "1f", 0, 0.5, 0.5], ["Se", "2m", 0.2361, 0, 0.747], ["Se", "2n", 0.2411, 0.5, 0.2502]], "relaxed_in": "r²SCAN+rVV10", "starting_structure": "a calculated one from the Alexandria database"}, "ground_state": {"method": "r²SCAN+rVV10", "program": "dft", "energy_above_hull_meV_per_atom": 31, "magnetic_order": "none"}, "notes_on_the_results": {"notes": ["Spin–orbit coupling takes much of HSE06's gap, so this spectrum, which lacks it, may be far from the real one.", "Every transition is moved up by 0.13 eV, which makes the least direct gap 0.48 eV, as in HSE06. That is also its band gap, to within 0.02 eV.", "The transition across r²SCAN+rVV10's least direct gap, at Γ, is allowed: its Kane energy 2|p|²/m is 1.10 eV, as a mean over polarisations.", "Direct absorption that is under 1 per μm, but can still matter in a thick piece, begins at the least direct gap of 0.48 eV.", "Some polarisation reaches 1 per μm at 0.83 eV, and at 1.08 eV all of them do, a spread of 0.26 eV. The first polarisation lies along b and the last at 35° from c, 90° apart.", "Up to 7 eV, the mean ε₂, smoothed by 0.1 eV, has a peak of 27 at 2.3 eV.", "Light of 589 nm lies above the direct gap, so the index there is the real part of a complex one, which we haven't tested and which can change fast with the wavelength. The mean index doesn't rise from 656 nm to 486, where it is 5.28 and 4.30, so it has no Abbe number.", "Sunlight (AM1.5G) offers 66.8 mA/cm² above the band gap of 0.46 eV, of which a film 500 nm thick on a mirror, with no reflection at its front, absorbs 54.4. With only the radiative loss of a perfect absorber with that gap, a film's efficiency would be 10.2%.", "Spin–orbit coupling, which is left out, narrows the band gap by 0.39 eV, but hardly changes the least direct one. A solar cell's efficiency could be far from this one.", "Spin–orbit coupling may invert these bands, which would make this spectrum's edge false.", "The remaining notes are on the crystal's structure and ground state.", "Spin–orbit coupling takes the ground state's density of states at the Fermi level from 0.00 to 0.02 per eV per atom."]}, "run_times": {"this_property": ["HSE06 single point with band energies, 2 runs (8 atoms, 80 k-points, bands at 5 k-points): 20 to 21 s each on 16 vCPUs (Intel Xeon).", "r²SCAN+rVV10 single point with independent-particle optics (8 atoms, 144 k-points, 72-point k-mesh for the optics, 98 bands, k·p interpolation between the k-points): 73 s on 4 vCPUs (Intel Xeon).", "r²SCAN+rVV10 single point with independent-particle optics (8 atoms, 144 k-points, 1 k-point for the optics, 11 empty bands): 40 s on 4 vCPUs (Intel Xeon).", "Together these used 18 vCPU-minutes."]}}